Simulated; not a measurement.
{"material": "amorphous Hf₄₂Ti₂₄Si₁₉Al₁₅ oxide", "family": "amorphous high-κ oxides", "design": {"base": "Hf", "second": "Si", "second_percent": 19, "third": "Ti", "third_percent": 24, "fourth": "Al", "fourth_percent": 15, "nitrogen": 0}, "nominal_atomic_percent": {"Al": 5.13, "Hf": 14.36, "O": 65.81, "Si": 6.5, "Ti": 8.21}, "method": "One cell of this glass, which learned potentials quenched from the melt and DFT then relaxed. One cell's values scatter about the glass's. Springs kept the hot anions from pairing. So fast a quench leaves more disorder than a real glass has, and the composition may really crystallise or unmix. VASP then calculated the cells in r²SCAN+rVV10 at one k-point, without spin. A learned potential proposes how the ions follow a strain or a field, and directions in which it slides are pinned. That can leave one cell's modulus a fifth too high. The moduli are Voigt's averages, an upper bound. Neighbours are counted within 1.32 times the cation's usual distance to its three nearest anions, and their means are over the cations. The mean bond length averages each kind of bond's median. The formation energy is from the elements' crystals and molecules, with no correction. The electrons' responses are plain r²SCAN's. The spectrum is of independent electrons on a finer mesh, with the empty bands raised by HSE06's shift. Tauc's line is fitted where α is 30,000 to 200,000 per cm, and no gap is given where it ends well below the cells' lowest transitions. The index is at 633 nm, from ε∞ in a finite field, with that spectrum's dispersion.", "check_against_measurements": {"summary": "Against measurements on dense films and bulk glasses of oxides and oxynitrides, this method's mean error, and its root-mean-square error in a change, were: density 1% low and 5% (45 cases); Young's modulus 18% low and 21% (29 cases); index 1% high and 3% (34 cases); dielectric constant κ 3% low and 37% (76 cases); Tauc gap 13% low and 23% (31 cases, and 1 with no value). Over amorphous materials of all sorts, they were 1% high and 2% for 50 bond lengths, and 1% high and 13% for 53 coordination numbers. No formation energy or thermal conductivity was compared.", "properties": {"density": {"bar": "met", "least_change_taken_as_resolved": "12%"}, "Young's modulus": {"bar": "missed, with an error in a change of 21% (23% among films), against a bar of 11% and 64% for predicting no change", "least_change_taken_as_resolved": "26%"}, "refractive index": {"bar": "missed, with an error in a change of 4.1% among films, against a bar of 3.5% and 19% for predicting no change", "least_change_taken_as_resolved": "7%"}, "dielectric constant κ": {"bar": "missed, with an error in a change of 37% (45% among films), against a bar of 15% and 90% for predicting no change", "least_change_taken_as_resolved": "57%"}, "Tauc gap": {"bar": "missed, with an error in a change of 23%, against a bar of 9% and 39% for predicting no change", "least_change_taken_as_resolved": "26%"}, "mean bond length": {"bar": "missed, with an error in a change of 2.7% among films, against a bar of 2% and 22% for predicting no change", "least_change_taken_as_resolved": "4%"}, "mean coordination number": {"bar": "missed, with an error in a change of 13% (15% among films), against a bar of 10% and 69% for predicting no change", "least_change_taken_as_resolved": "17%"}}}, "atoms_in_the_cell": {"Al": 4, "Hf": 14, "O": 66, "Si": 7, "Ti": 9}, "density_g_per_cm3": 5.769, "youngs_modulus_gpa": 114.601, "mean_coordination": 5.294, "mean_bond_length_angstrom": 1.938, "formation_energy_ev_per_atom": -3.371, "bulk_modulus_gpa": 89.381, "shear_modulus_gpa": 44.547, "failures": [], "structure_from_the_learned_potential": {"cubic_cell_side_angstrom": 10.755, "positions_angstrom": {"Al": [[6.836, 2.303, 5.744], [6.068, 7.237, 2.25], [2.552, 6.398, 8.434], [2.375, 7.931, 2.996]], "Hf": [[0.718, 3.311, 1.941], [6.7, 4.26, 3.427], [7.16, 6.859, 10.026], [10.594, 7.096, 9.769], [9.303, 0.743, 1.088], [8.809, 3.933, 10.701], [2.669, 9.208, 5.914], [2.308, 10.387, 1.159], [4.166, 4.263, 6.208], [3.157, 1.399, 8.298], [0.891, 3.42, 9.102], [6.027, 3.272, 9.114], [5.083, 10.295, 10.17], [9.191, 6.558, 5.221]], "O": [[8.829, 7.799, 9.019], [6.125, 7.166, 8.353], [5.851, 8.771, 3.027], [7.337, 0.88, 1.575], [10.289, 2.514, 0.194], [0.71, 9.332, 5.75], [0.911, 5.81, 8.62], [2.846, 3.633, 1.928], [2.915, 7.77, 7.377], [7.528, 2.96, 7.287], [4.677, 2.815, 7.66], [2.984, 8.142, 1.313], [0.971, 1.345, 8.723], [5.316, 1.608, 10.363], [3.025, 6.248, 10.227], [8.295, 5.597, 3.638], [7.624, 7.06, 1.425], [2.339, 1.24, 2.276], [7.168, 4.913, 9.493], [0.29, 6.117, 5.347], [4.959, 4.12, 10.613], [9.006, 8.371, 5.917], [10.052, 3.055, 6.192], [5.34, 7.055, 0.59], [4.476, 10.27, 1.385], [3.252, 2.652, 4.849], [3.918, 5.491, 7.848], [4.832, 0.671, 3.599], [2.797, 2.953, 9.774], [4.971, 0.154, 8.22], [6.048, 0.801, 5.902], [9.642, 3.821, 8.665], [5.783, 3.589, 5.147], [5.235, 6.03, 5.832], [4.887, 9.06, 6.277], [2.771, 0.208, 6.809], [0.494, 0.004, 0.417], [0.831, 1.418, 5.068], [1.64, 6.25, 2.916], [2.516, 7.456, 4.751], [4.077, 8.601, 9.73], [2.018, 3.218, 7.318], [3.353, 9.398, 3.645], [9.855, 10.089, 7.69], [7.572, 2.432, 10.159], [5.598, 5.791, 3.044], [6.861, 9.252, 10.063], [10.484, 7.585, 1.018], [0.796, 8.77, 9.359], [10.131, 1.755, 2.673], [9.146, 10.753, 9.891], [7.161, 9.826, 7.4], [7.489, 3.772, 1.542], [9.788, 7.552, 3.328], [1.173, 4.436, 0.117], [9.308, 0.161, 5.193], [8.032, 2.597, 4.463], [2.995, 0.199, 10.059], [9.907, 4.599, 1.762], [8.62, 5.293, 6.64], [9.091, 5.946, 10.618], [0.642, 3.713, 3.895], [9.296, 9.796, 2.056], [2.513, 4.927, 5.293], [1.095, 9.175, 2.595], [5.339, 2.899, 2.497]], "Si": [[9.934, 9.69, 6.088], [10.364, 8.658, 2.273], [1.672, 6.06, 4.53], [3.853, 7.504, 0.096], [8.958, 3.805, 7.153], [5.724, 10.349, 6.861], [4.761, 9.938, 2.997]], "Ti": [[0.214, 10.535, 9.286], [6.375, 2.248, 1.053], [9.205, 6.261, 1.991], [8.207, 9.545, 8.788], [3.752, 2.12, 3.195], [9.781, 1.792, 4.553], [1.385, 3.021, 5.458], [4.865, 7.162, 7.099], [3.187, 4.267, 0.243]]}}, "structure_relaxed_by_dft": {"cubic_cell_side_angstrom": 10.728, "positions_angstrom": {"Al": [[6.814, 2.295, 5.725], [6.052, 7.212, 2.235], [2.545, 6.377, 8.394], [2.364, 7.902, 2.984]], "Hf": [[0.73, 3.294, 1.936], [6.68, 4.24, 3.416], [7.164, 6.856, 10.002], [10.594, 7.054, 9.762], [9.27, 0.748, 1.078], [8.787, 3.922, 10.676], [2.667, 9.185, 5.883], [2.303, 10.364, 1.17], [4.146, 4.248, 6.199], [3.154, 1.392, 8.289], [0.895, 3.427, 9.088], [6.02, 3.267, 9.085], [5.095, 10.267, 10.145], [9.134, 6.553, 5.211]], "O": [[8.839, 7.776, 9.007], [6.156, 7.159, 8.299], [5.853, 8.745, 3.025], [7.295, 0.86, 1.565], [10.28, 2.507, 0.189], [0.702, 9.312, 5.715], [0.915, 5.758, 8.58], [2.847, 3.646, 1.934], [2.903, 7.747, 7.345], [7.506, 2.937, 7.273], [4.668, 2.803, 7.641], [2.974, 8.124, 1.302], [0.982, 1.343, 8.714], [5.296, 1.607, 10.324], [3.006, 6.245, 10.187], [8.263, 5.582, 3.624], [7.611, 7.045, 1.418], [2.313, 1.268, 2.267], [7.145, 4.905, 9.482], [0.255, 6.1, 5.336], [4.953, 4.103, 10.611], [8.962, 8.363, 5.916], [10.029, 3.039, 6.178], [5.329, 7.04, 0.574], [4.473, 10.24, 1.38], [3.243, 2.657, 4.848], [3.931, 5.478, 7.841], [4.81, 0.676, 3.59], [2.789, 2.958, 9.762], [4.967, 0.152, 8.202], [6.023, 0.798, 5.87], [9.616, 3.808, 8.647], [5.762, 3.58, 5.136], [5.211, 6.013, 5.802], [4.874, 9.039, 6.254], [2.761, 0.2, 6.798], [0.49, 0.002, 0.423], [0.835, 1.411, 5.025], [1.616, 6.225, 2.897], [2.492, 7.429, 4.735], [4.081, 8.588, 9.68], [2.031, 3.202, 7.304], [3.347, 9.369, 3.631], [9.844, 10.078, 7.674], [7.557, 2.417, 10.127], [5.573, 5.765, 3.018], [6.86, 9.211, 10.045], [10.454, 7.578, 1.023], [0.811, 8.732, 9.343], [10.104, 1.76, 2.66], [9.13, 0.005, 9.867], [7.153, 9.814, 7.387], [7.474, 3.744, 1.542], [9.754, 7.535, 3.336], [1.164, 4.45, 0.125], [9.271, 0.174, 5.186], [8.009, 2.607, 4.443], [2.997, 0.193, 10.046], [9.885, 4.573, 1.759], [8.578, 5.273, 6.624], [9.077, 5.929, 10.599], [0.649, 3.719, 3.888], [9.264, 9.782, 2.057], [2.483, 4.917, 5.311], [1.09, 9.156, 2.601], [5.316, 2.894, 2.489]], "Si": [[9.906, 9.672, 6.073], [10.331, 8.643, 2.282], [1.641, 6.031, 4.519], [3.845, 7.498, 0.079], [8.932, 3.789, 7.142], [5.714, 10.323, 6.842], [4.762, 9.911, 2.992]], "Ti": [[0.235, 10.507, 9.266], [6.346, 2.237, 1.047], [9.184, 6.233, 1.996], [8.211, 9.516, 8.764], [3.733, 2.127, 3.197], [9.751, 1.789, 4.53], [1.362, 3.014, 5.462], [4.864, 7.148, 7.078], [3.189, 4.279, 0.255]]}}, "run_times": ["melt and quench on the learned potential PET-MAD-S 1.6 (with VASP's single points, to correct its pressure), 6 runs (97 to 100 atoms): 4,872 to 9,460 s each on 4 vCPUs (AMD EPYC).", "r²SCAN+rVV10 relaxation in VASP, 6 runs (97 to 100 atoms): 485 to 1,251 s each on 16 vCPUs (AMD EPYC).", "r²SCAN response to a field in VASP, 4 runs (97 to 100 atoms): 781 to 2,022 s each on 16 vCPUs (AMD EPYC, Intel Xeon).", "r²SCAN+rVV10 force constants in VASP, 4 runs (97 to 100 atoms): 426 to 849 s each on 16 vCPUs (AMD EPYC, Intel Xeon).", "r²SCAN+rVV10 elastic constants in VASP, 5 runs (97 to 100 atoms): 1,238 to 1,888 s each on 16 vCPUs (AMD EPYC, Intel Xeon).", "HSE06 levels in VASP, 4 runs (97 to 100 atoms): 225 to 283 s each on 16 vCPUs (AMD EPYC).", "r²SCAN optical spectrum in VASP, 4 runs (97 to 100 atoms): 428 to 1,143 s each on 16 vCPUs (AMD EPYC, Intel Xeon).", "r²SCAN+rVV10 elastic constants in VASP, with no result: 3,139 s on 16 vCPUs (AMD EPYC)."]}